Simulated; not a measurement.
{"formula": "C9H10N4S2", "space_group": "P-1", "property": "point defect", "of": {"defect": "O on N's site", "site": ["N", "2i", 0.3879, 0.2851, 0.8668]}, "method": {"name": "HSE06 supercell at one k-point, with the atoms held where r²SCAN+rVV10 left them after a search in PBEsol, and corrected for its size", "program": "VASP 6.6.1, with our DFT code for the band gap and the permittivities, and pydefect 0.10.1 for the correction"}, "notes": ["Only the nearest neighbours are listed, so longer bonds may be left out.", "The remaining notes are on the crystal's structure and ground state.", "In a crystal of molecules, the gap in r²SCAN+rVV10 was typically 35 to 45% narrower than by G₀W₀ in our tests."], "caution": "Some of these results are doubtful; see the notes after them.", "structure": {"cell": {"a": 6.81, "b": 9.19, "c": 9.471, "alpha": 68.49, "beta": 72.32, "gamma": 73.67}, "sites": [["C", "2i", 0.0264, 0.176, 0.4811], ["C", "2i", 0.0875, 0.7186, 0.4414], ["C", "2i", 0.1881, 0.3624, 0.0768], ["C", "2i", 0.205, 0.0777, 0.0789], ["C", "2i", 0.2578, 0.2393, 0.0133], ["C", "2i", 0.2644, 0.1551, 0.607], ["C", "2i", 0.2729, 0.6456, 0.9447], ["C", "2i", 0.3871, 0.7151, 0.8038], ["C", "2i", 0.3945, 0.4344, 0.8433], ["H", "2i", 0.0308, 0.856, 0.5962], ["H", "2i", 0.0883, 0.3717, 0.1871], ["H", "2i", 0.0948, 0.063, 0.1918], ["H", "2i", 0.1328, 0.0578, 0.0004], ["H", "2i", 0.1859, 0.6993, 0.035], ["H", "2i", 0.2437, 0.6504, 0.4458], ["H", "2i", 0.3441, -0.0162, 0.0932], ["H", "2i", 0.4147, 0.8356, 0.7585], ["H", "2i", 0.4626, 0.1632, 0.7251], ["H", "2i", 0.4306, 0.958, 0.4016], ["N", "2i", 0.2241, 0.1044, 0.5072], ["N", "2i", 0.2768, 0.4875, 0.9667], ["N", "2i", 0.3879, 0.2851, 0.8668], ["N", "2i", 0.4437, 0.1064, 0.6566], ["S", "2i", 0.0573, 0.2968, 0.6726], ["S", "2i", 0.5057, 0.5845, 0.6939]], "relaxed_in": "r²SCAN+rVV10", "starting_structure": "a measured one from the Crystallography Open Database"}, "values": {"host_band_gap_eV": 4.21, "stable_charges": [1, 0, -1], "transition_levels": [{"charges": "+1/0", "above_valence_band_eV": 2.14, "below_conduction_band_eV": 2.07}, {"charges": "0/-1", "above_valence_band_eV": 2.26, "below_conduction_band_eV": 1.95}]}, "ground_state": {"method": "r²SCAN+rVV10", "program": "our DFT code", "energy_above_hull_meV_per_atom": 216, "magnetic_order": "none"}, "notes_on_the_results": {"notes": ["Charges from +1 to −1 were calculated, in a supercell of 100 atoms whose images lie 9.8 Å apart. There, at one mean-value k-point, away from Γ, VASP relaxed 14 defect structures with PBEsol, and then, with r²SCAN+rVV10, the best at each charge that the defect held. A relaxation stops, often at its first step in the second functional, once it is predicted to gain under 4 meV more in the first or 8 meV in the second, and that gain is counted. One that runs out of steps may have up to 50 meV left. The size correction (after Kumagai and Oba) uses a static permittivity of 3.4 to 3.9 by axis. Of two sites it is on the one that is lowest at a charge of +1, by 2.51 eV in PBEsol. Its other charges were started only there, and on another site its levels may differ. Of the four sites that N has, only three were calculated.", "VASP then ran HSE06 on three of the defect's structures and on the perfect cell, with the atoms held. Those are the states that were stable in r²SCAN or might become so, and the hybrid hasn't tested any other charge. The valence-band top is the perfect cell's highest level, moved by r²SCAN's step from its k-point to the true top, and the gap of 4.2 eV is HSE06's by our DFT code.", "As the Fermi level rises through the gap, the defect's charge goes from +1 to 0, then −1. (+1/0) lies 2.14 eV above the valence-band top and 2.07 eV below the conduction-band bottom. (0/−1) lies 2.26 eV above the valence-band top and 1.95 eV below the conduction-band bottom.", "Counting from the valence-band top, the study from r²SCAN+rVV10's energies, in the same gap, has (+1/−1) at 2.03 eV.", "At a charge of +1, it has 2 C at 1.33 to 1.42 Å, where N had 2 C at 1.32 to 1.39 Å, and lies 0.3 Å off the site. At a charge of 0, with one unpaired electron and 39% of the atoms' spin on one C, it has 2 C at 1.41 Å, where N had 2 C at 1.32 to 1.39 Å. At a charge of −1, it has 1 C at 1.28 Å, where N had 2 C at 1.32 to 1.39 Å (of which 1 C is now 2.97 Å away), and lies 1.6 Å off the site, and one H atom has moved 1.7 Å away from the defect's site.", "At a charge of −1 at least one starting structure didn't settle, or rearranged the whole cell, and is left out. It didn't settle on every site, so a lower one may have been missed.", "The charge 0 is stable by only 0.06 eV, which is within this method's error, so it may not be stable at all. HSE06 often makes so wide a gap too narrow, by a few tenths of an eV or, in the widest, by over 2 eV, so levels may lie further from one edge or both than is given, and one just inside the true gap may be missed."], "on_the_method": {"known_error": "Twenty donors' levels were 0.13 eV from measured ones on average, but the eight deeper than 0.1 eV were 0.3 off and the worst 1.2."}}, "run_times": {"this_property": ["Our DFT code, r²SCAN single point, 2 runs (50 atoms): 9 s (24 k-points) and 13 s (80 k-points) on 16 vCPUs (AMD EPYC).", "Our DFT code, r²SCAN single point with band energies, 4 runs (50 atoms): from 9 s (45 k-points, bands at 4 k-points) to 25 s (24 k-points, bands at 93 k-points) on 16 vCPUs (AMD EPYC), summing to 61 s.", "Our DFT code, HSE06 single point with band energies (50 atoms, 12 k-points, bands at 3 k-points): 2.4 min on 16 vCPUs (AMD EPYC).", "Our DFT code, r²SCAN DFPT Γ-point phonons, permittivity and Born charges with their ground state (50 atoms, 24 k-points, further k-points of its own for the field's response): 99 s on 16 vCPUs (AMD EPYC).", "pydefect, finite-size charge corrections, 18 runs: 2 to 3 s each on 4 vCPUs, summing to 40 s.", "Its runs, timed or not, include those on the perfect crystal, and the semilocal search for the defect's structures."]}}